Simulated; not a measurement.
{"formula": "Sr3Al2As4", "space_group": "C2/c", "property": "point defect", "of": {"defect": "La on Sr's site", "site": ["Sr", "4e", 0, 0.0982, 0.25]}, "method": {"name": "HSE06 supercell at one k-point, with the atoms held where r²SCAN+rVV10 left them after a search in PBEsol, and corrected for its size", "program": "VASP 6.6.1, with our DFT code for the band gap and the permittivities, and pydefect 0.10.1 for the correction", "known_error": "Twenty donors' levels were 0.13 eV from measured ones on average, but the eight deeper than 0.1 eV were 0.3 off and the worst 1.2."}, "notes": ["Charges from +1 to −3 were calculated, in a supercell of 54 atoms whose images lie 10.4 Å apart. There, at one mean-value k-point, away from Γ, VASP relaxed 21 defect structures with PBEsol, and then, with r²SCAN+rVV10, the best at each charge that the defect held. A relaxation stops, often at its first step in the second functional, once it is predicted to gain under 4 meV more in the first or 8 meV in the second, and that gain is counted. One that runs out of steps may have up to 50 meV left. The size correction (after Kumagai and Oba) uses a static permittivity of 13.6 to 17.4 by axis. Of two sites it is on the one that is lowest at a charge of +1, by 0.24 eV in PBEsol. Its other charges were started only there, and on another site its levels may differ.", "VASP then ran HSE06 on four of the defect's structures and on the perfect cell, with the atoms held. Those are the states that were stable in r²SCAN or might become so, with any other spin that lay lowest in PBEsol but that neither of the two could hold, and the hybrid hasn't tested any other charge. The valence-band top is the perfect cell's highest level, moved by r²SCAN's step from its k-point to the true top, and the gap of 1.8 eV is HSE06's by our DFT code.", "Only the nearest neighbours are listed, so longer bonds may be left out.", "The remaining notes are on the crystal's structure and ground state.", "The gap in r²SCAN+rVV10 is typically 20 to 30% too narrow, by our tests."], "caution": "Some of these results are doubtful; see the notes after them.", "values": {"host_band_gap_eV": 1.78, "stable_charges": null, "transition_levels": [{"charges": "+1/0", "above_valence_band_eV": null, "below_conduction_band_eV": null}]}, "structure": {"cell": {"a": 13.5, "b": 10.442, "c": 6.806, "beta": 90.48}, "sites": [["Sr", "4e", 0, 0.0982, 0.25], ["Sr", "8f", 0.1221, 0.3704, 0.5381], ["Al", "8f", 0.205, 0.1234, 0.9189], ["As", "8f", 0.116, 0.3245, 0.0245], ["As", "8f", 0.159, 0.0822, 0.5741]], "relaxed_in": "r²SCAN+rVV10", "starting_structure": "a calculated one from the Materials Project"}, "ground_state": {"method": "r²SCAN+rVV10", "program": "our DFT code", "energy_above_hull_meV_per_atom": 0, "magnetic_order": "none"}, "notes_on_the_results": {"notes": ["The study in r²SCAN has these doubts. At a charge of 0 the electron settles on La, whose empty 4f levels r²SCAN puts too low, so that charge's energy and levels aren't settled. The hybrid ran only on its structures, so a level beside a charge of 0 isn't settled here either.", "As the Fermi level rises through the gap, the defect's charge seems to go from +1 to 0. (+1/0) isn't settled, and came out 1.56 eV above the valence-band top and 0.22 eV below the conduction-band bottom. No negative state was found to be stable in the gap (though the crossing (0/−1) lies only 0.12 eV inside the conduction band).", "Counting from the valence-band top, the study from r²SCAN+rVV10's energies, in the same gap, has (+1/0) at 1.54 eV. Not all of that study's levels are settled.", "At a charge of +1, it has 6 As at 3.04 to 3.21 Å and 2 Al at 3.61 Å, where Sr had 6 As at 3.07 to 3.23 Å and 2 Al at 3.59 Å. At a charge of 0, with one unpaired electron and 56% of the atoms' spin on one La, it has 6 As at 3.05 to 3.19 Å and 2 Al at 3.61 Å, where Sr had 6 As at 3.07 to 3.23 Å and 2 Al at 3.59 Å.", "Where La has a partly filled d or f shell, its levels are less sure, since its structures and spins come from semilocal functionals, and a hybrid too can misplace such a shell. At a charge of −1 the extra electrons spread widely from each of the search's usual starting structures that settled in PBEsol, whose conduction band lies too low. So four distorted starting structures were relaxed again at a k-point where that band lies 0.19 eV higher. None gave a settled structure with those electrons localised in the gap. A DX centre isn't ruled out."]}, "run_times": {"this_property": ["Our DFT code, r²SCAN single point (18 atoms, 24 k-points): 7 s on 4 vCPUs (AMD EPYC).", "Our DFT code, r²SCAN single point (18 atoms, 90 k-points): 14 s on 16 vCPUs (AMD EPYC).", "Our DFT code, r²SCAN single point with band energies (18 atoms, 24 k-points, bands at 64 k-points): 16 s on 16 vCPUs (AMD EPYC).", "Our DFT code, r²SCAN single point with band energies, 2 runs (18 atoms): 12 s (24 k-points, bands at 5 k-points) and 27 s (50 k-points, bands at 4 k-points) on 4 vCPUs (AMD EPYC).", "Our DFT code, HSE06 single point with band energies (18 atoms, 36 k-points, bands at 1 k-point): 2.2 min on 32 vCPUs (AMD EPYC).", "Our DFT code, r²SCAN DFPT Γ-point phonons, permittivity and Born charges with their ground state (18 atoms, 30 k-points, further k-points of its own for the field's response): 7.4 min on 16 vCPUs (Intel Xeon).", "pydefect, finite-size charge corrections, 29 runs: 2 to 3 s each on 4 vCPUs, summing to 65 s.", "Its runs, timed or not, include those on the perfect crystal, and the semilocal search for the defect's structures."]}}